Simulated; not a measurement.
{"formula": "YAl2", "space_group": "Fd-3m", "property": "the bulk modulus, at the volume where the RPA's energy is least", "method": {"name": "the RPA on the bulk modulus, starting from the crystal as relaxed in r²SCAN", "program": "VASP 6.6.1; our DFT code", "by_quantity": ["bulk modulus: RPA"], "in_general": "Exact exchange plus correlation in the random-phase approximation (RPA), on r²SCAN's orbitals, at five volumes, without vibrations. The ground state's own method gives the curve's shape. Against measurements listed by Goldzak et al. (2022) and Levämäki et al. (2014), it missed on average by 2% for seven simple insulators, 4% for ten nonmagnetic transition metals and 7% for five soft metals. r²SCAN missed by 3, 8 and 6%. VASP gives the exchange and correlation energies, or our DFT code for a soft metal, and in a check the other repeats them. Our own scripts choose the cells, combine and extrapolate the runs, and fit the curve.", "caveats": ["The correlation of the outer core of aluminium is left out. In our earlier tests, on PBE's orbitals, that left the volume too large by 0.7% in AlP, 1.1% in AlN and 2.5% in AlAs, and the error allows for it.", "The error is judged from the energies' scatter and their changes with the settings, and from the error of the volume, on which a modulus depends steeply. It leaves out the RPA's own error."]}, "notes": ["VASP calculated the energy by the RPA, with exact exchange, on r²SCAN's orbitals, at 16.53, 18.27, 20.19, 22.31 and 24.66 Å³ per atom.", "The correlation of the outer core of aluminium is left out. In our earlier tests, on PBE's orbitals, that left the volume too large by 0.7% in AlP, 1.1% in AlN and 2.5% in AlAs, and the error allows for it.", "The error is judged from the energies' scatter and their changes with the settings, and from the error of the volume, on which a modulus depends steeply. It leaves out the RPA's own error. The calculations went as far as 64 k-points."], "structure": {"origin_choice": 2, "cell": {"a": 7.855}, "sites": [["Y", "8a", 0.125, 0.125, 0.125], ["Al", "16d", 0.5, 0.5, 0.5]], "relaxed_in": "r²SCAN", "starting_structure": "a calculated one from the Materials Project"}, "values": {"bulk_modulus_by_the_RPA_in_GPa": 81}, "notes_on_the_results": {"notes": ["Bulk modulus by the RPA: 81 ± 11 GPa, at zero pressure and without vibrations. That is at 20.31 Å³ per atom, where its energy is least.", "From the same cells r²SCAN gives 85 GPa, at its own 20.19 Å³ per atom. The two methods' own moduli differ by no more than the error, so this doesn't settle which is the larger.", "At those volumes the RPA's energy lies 247, 64, 0, 41 and 172 meV per atom above the lowest of them, and r²SCAN's figures are 244, 58, 0, 50 and 187.", "r²SCAN's curve is scaled and tilted to fit the RPA's energies, which scatter about it by 2.6 meV per atom. The symmetry is kept, so nothing here tests whether the crystal is stable."], "on_the_method": {"uncertainty_of_the_calculation": {"bulk modulus": "10.7 GPa"}}}, "run_times": {"this_calculation": ["Our DFT code, r²SCAN relaxation in a fixed cell, 5 runs (6 atoms, 9×9×9 k-mesh, 1 step): 4 s each on 4 vCPUs (AMD EPYC), summing to 20 s."]}}